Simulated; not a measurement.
{"formula": "Zn(BF4)2", "space_group": "C2/c", "property": "lattice thermal conductivity", "of": {"temperature_K": 600}, "method": {"name": "the phonons' Boltzmann equation with three-phonon, four-phonon and isotope scattering, and wave-like tunnelling between branches, on forces from r²SCAN+rVV10", "program": "The DFT code, phono3py 4.13 and FourPhonon 1.3, with our own scripts for the force constants", "known_error": "In our tests near 300 K, some in PBEsol, crystals that were too anharmonic for this method or had imaginary modes came out at 0.3 to 4 times the measured value."}, "notes": ["The crystal is taken as perfectly ordered, and any mixing of its elements on one kind of site, as in a solid solution, would usually lower the conductivity, and greatly if their masses differ widely.", "An element's sites are numbered in the order in which the structure lists them.", "Wavevectors q are in the reciprocal axes of the conventional cell.", "The remaining notes are on the crystal's structure and ground state.", "The gap of a halide in r²SCAN+rVV10 is typically 25 to 35% too narrow, by our tests."], "caution": "Some of these results are doubtful; see the notes after them.", "values": {"conductivity_W_per_m_K": null}, "structure": {"cell": {"a": 12.189, "b": 6.234, "c": 8.811, "beta": 131.39}, "sites": [["Zn", "4e", 0, -0.0259, 0.25], ["B", "8f", 0.0929, 0.258, 0.537], ["F", "8f", 0.0534, 0.2255, 0.1468], ["F", "8f", 0.096, 0.2344, 0.7019], ["F", "8f", 0.1675, 0.0789, 0.5389], ["F", "8f", 0.1484, 0.4477, 0.5459]], "relaxed_in": "r²SCAN+rVV10", "starting_structure": "a calculated one from the Alexandria database"}, "ground_state": {"method": "r²SCAN+rVV10", "program": "dft", "energy_above_hull_meV_per_atom": 40, "magnetic_order": "none"}, "notes_on_the_results": {"notes": ["The conductivity isn't settled, since at 600 K the calculated widths of its phonons are on average 28.6% of their frequencies, counting none as over 100%, and we trust this perturbation theory only up to 8%. Without four-phonon scattering, whose calculated rates are unsure once they are so high, the mean width would be 9.9%. The fitted force constants give no imaginary phonon.", "Much of the heat would pass by tunnelling between modes, which this method overestimates in a crystal of weakly bound layers, chains or molecules. The solution itself came to 0.86 W/(m K), as a mean over directions. That and the figures below may be far off, and count as no values. In our tests, crystals that were too anharmonic mostly came out at 0.4 to 0.9 times their measured conductivities, but CuI at 4 times. The force constants were fitted to the forces in 70 randomly displaced supercells, with Born charges found by perturbation theory with r²SCAN.", "By direction, the solution came to 0.83 W/(m K) along a, 0.92 along b and 0.98 along c, and its principal values are 0.66, 0.92 and 0.99. The lowest lies 5° from the normal to b and c. The lowest isn't settled, since much of it is tunnelling between modes, which this method overestimates across weakly bound layers or chains. The middle principal value, 0.92, may be too high, since 88% of it is tunnelling between modes, which this method overestimates across weakly bound chains or molecules.", "The heat capacity is 3.18 MJ/(m³ K). In displacements as large as classical thermal motion's, the cubic forces are 22% of the harmonic ones. The strongest bonds set that figure, which says little of a loosely held atom. Over all the modes, most of which carry little heat, the phonons' widths are on average 28.6% of their frequencies, and would be 9.9% without four-phonon scattering. Four-phonon collisions make 46% of the scattering of those that carry the heat.", "Half of the heat is carried by phonons below 39 cm⁻¹, and nine tenths below 1007, in a spectrum that reaches 1330 and whose widest gap runs from 587 to 750. Half is carried by free paths of over 0.61 nm, in modes that hold 1.4% of the heat capacity. Half is carried by phonons that are faster than 1.7 km/s, and half by those that live longer than 0.49 ps. These medians follow whichever modes still carry the heat, so more scattering can raise them.", "By frequency, in steps of 200 cm⁻¹ from zero, the shares of the heat are 69, 11, 3, 0, 5 and 9%, with 2% above 1200. By branch, counted from the lowest at each wavevector, the first 6 carry 19, 22, 15, 3, 2 and 1%, and the other 60 together 38%.", "These are the 8 modes with the largest shares of the heat on this mesh of 350 wavevectors, each with its number of equivalent wavevectors, its frequency, speed and lifetime, and their joint share: branch 2 at q = (1/5, 0, 0), ×2, 13 cm⁻¹, 3.0 km/s, 3.9 ps, 4.5%; branch 3 at q = (1/5, 1/7, −1/5), ×4, 35 cm⁻¹, 3.1 km/s, 0.99 ps, 2.2%; branch 1 at q = (1/5, 1/7, 0), ×4, 10 cm⁻¹, 1.6 km/s, 3.7 ps, 2.2%; branch 2 at q = (1/5, 1/7, 0), ×4, 20 cm⁻¹, 2.2 km/s, 1.7 ps, 1.9%; branch 3 at q = (1/5, 0, −1/5), ×2, 31 cm⁻¹, 3.9 km/s, 0.92 ps, 1.9%; branch 1 at q = (1/5, 0, −1/5), ×2, 10 cm⁻¹, 1.8 km/s, 4.4 ps, 1.8%; branch 3 at q = (0, 1/7, 0), ×2, 15 cm⁻¹, 1.9 km/s, 3.6 ps, 1.7%; branch 3 at q = (1/5, 0, 0), ×2, 20 cm⁻¹, 2.6 km/s, 1.5 ps, 1.3%. The modes nearest Γ also stand for the longer waves that the mesh misses, so their shares, and those of the lowest frequencies, depend on the mesh. The four-phonon rates are sampled at random, so the lifetime and share of a mode that is scattered mostly that way can be far off.", "It would be 18% higher without four-phonon scattering, the same with one isotope of each element, and the same by relaxation times, which treat every collision as resisting the flow. Tunnelling between modes gives 85% of it, or 0.73 W/(m K), which is left out of the shares of the heat above. In grains of 100 nm, whose walls scatter every phonon, it is 0.85 W/(m K), or 99% as much. That includes 0.73 W/(m K) of tunnelling, which was calculated again with the walls' scattering added to the modes' widths. Of the heat in those grains, tunnelling aside, half is carried below 40 cm⁻¹ and nine tenths below 1008, and the lowest three branches carry 56%. Tunnelling isn't calculated again for the mean values without four-phonon scattering and with one isotope of each element, but is held at 0.73 W/(m K).", "By the fitted force constants, the lowest optical mode at Γ is 54 cm⁻¹, with 54% of its kinetic energy on Zn and 43% on F (18% on F4 and 12% on F3); and the lowest mode of the waves that double the cell, at q = (1, 0, 1/2), is 37 cm⁻¹, with 49% of its kinetic energy on Zn and 46% on F (15% on F3 and 11% on F2). Under 40 cm⁻¹ the fit can be off by tens of cm⁻¹, and can hide a weak instability. A mode can be low because its atoms are heavy, so these shares needn't show which atom is held most loosely.", "At 600 K its phonons are strongly damped. Heat then also shifts their frequencies, which is left out, and can change the value by a third or more. The widths and the four-phonon share may be too high, and the conductivity too low, since the crystal has stiff bonds, with phonons up to 1330 cm⁻¹, and where such bonds swing, as in a molecular ion, this method can overstate four-phonon scattering.", "A separate calculation of its harmonic spectrum, by frozen waves, found no imaginary mode at its own wavevectors.", "The remaining notes are on the crystal's structure and ground state.", "The crystal lies 40 meV per atom above another structure of this formula, one from our own calculations in space group P-3."]}, "run_times": {"this_property": ["Drawing of randomly displaced supercells: 2 s on 4 vCPUs (AMD EPYC).", "r²SCAN+rVV10 single point, 74 runs: from 5 s (88 atoms, 2 k-points) to 23 s (110 atoms, 2×2×2 k-mesh) on 16 vCPUs (AMD EPYC), summing to 13 min.", "r²SCAN DFPT permittivity and Born charges with their ground state (22 atoms, 45 k-points, further k-points of its own for the field's response): 13 s on 16 vCPUs (AMD EPYC).", "phono3py and FourPhonon, phonon Boltzmann transport with three-phonon scattering and randomly sampled four-phonon processes, after a fit of force constants to given forces (22 atoms, 350 three-phonon q-points): 9.4 min on 16 vCPUs (AMD EPYC).", "Together these used 6.1 vCPU-hours."]}}